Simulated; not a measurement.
{"formula": "Cs4MoF7", "space_group": "C2/m", "property": "effective masses", "method": {"name": "r²SCAN+U without spin–orbit coupling or phonons, as the bare bands' conductivity masses, averaged over each edge's carriers at 300 K", "program": "The DFT code and BoltzTraP2 26.3.1"}, "notes": ["A carrier's mass is the harmonic mean over directions.", "The distance to the next band is the least at one k-point, among the states within 0.1 eV of the edge.", "The masses are averaged over magnetic domains.", "The moments are held in their order, which a real crystal may have lost at 300 K. Another order, even of nearly the same energy, can halve or double a heavy mass.", "Values are capped at 50 mₑ. A heavier mass is only rough, and the interpolation's noise can make it far too light.", "These masses can depend strongly on the U, and with the same U two codes differed by a quarter in one of our tests. Real carriers in such a crystal may hop as small polarons, which are left out.", "The remaining notes are on the crystal's structure and ground state.", "The gap in r²SCAN+U may be too narrow, but a U on Mo or W can also open a gap in a crystal that is really a metal.", "r²SCAN+U can choose the wrong magnetic order, or give one to a crystal that really has none."], "caution": "Some of these results are doubtful; see the notes after them.", "values": {"electron_mass_mₑ": 1.1, "electron_masses_by_direction_mₑ": {"along b": 0.36, "at 6° from a": "over 50", "at 6° from the normal to the ab plane": "over 50"}, "electron_density_of_states_mass_mₑ": 5.0, "effective_density_of_conduction_states_at_300_K_per_cm3": 2.8e+20, "distance_to_the_next_conduction_band_of_its_spin_eV": 0.16, "hole_mass_mₑ": "over 50", "hole_masses_by_direction_mₑ": {"along b": "over 50", "along a": "over 50", "normal to the ab plane": "over 50"}, "hole_density_of_states_mass_mₑ": 24, "effective_density_of_valence_states_at_300_K_per_cm3": 2.9e+21, "distance_to_the_next_valence_band_of_its_spin_eV": 0.38}, "structure": {"cell": {"a": 15.963, "b": 4.234, "c": 10.618, "beta": 121.39}, "sites": [["Cs", "4i", 0.2523, 0, 0.8193], ["Cs", "4i", 0.4638, 0, 0.6652], ["Mo", "2a", 0, 0, 0], ["F", "2b", 0, 0.5, 0], ["F", "4i", 0.0968, 0, 0.9268], ["F", "4i", 0.1143, 0, 0.2148], ["F", "4i", 0.3695, 0, 0.3563]], "relaxed_in": "r²SCAN+U (U = 2.7 eV on Mo)", "starting_structure": "a calculated one from the Alexandria database"}, "ground_state": {"method": "r²SCAN+U", "program": "dft", "energy_above_hull_meV_per_atom": 41, "magnetic_order": "antiferromagnetic"}, "notes_on_the_results": {"notes": ["Electrons: 0.36 mₑ along b, 120 at 6° from a and 220 at 6° from the normal to the ab plane, with a harmonic mean of 1.07. Their density-of-states mass, with all bands and valleys, is 4.96 mₑ. At the edge's own wavevector, the next band of its spin lies 0.82 eV higher. Among the states within 0.1 eV of the edge, that vertical distance falls to about 0.16 eV.", "Holes: 2700 mₑ along b, 3500 along a and 28000 normal to the ab plane, with a harmonic mean of 4400. Their density-of-states mass, with all bands and valleys, is 23.7 mₑ. At the edge's own wavevector, the next band of its spin lies 0.39 eV lower. Among the states within 0.1 eV of the edge, that vertical distance falls to about 0.38 eV.", "The magnetic cell is twice as large as the crystal's primitive cell. That folds the bands, so the next band can be the same one, brought from another wavevector."], "on_the_method": {"known_error": "We have no test on magnets or on bands as narrow as its holes', whose masses depend strongly on the functional and the U, and whose real carriers often hop as small polarons."}}, "run_times": {"this_property": ["r²SCAN+U single point with band energies, 5 runs (24 atoms, 72 k-points, spin-polarised): from 45 s (bands at 51 k-points) to 2.0 min (bands at 320 k-points) on 16 vCPUs (AMD EPYC), summing to 7.8 min.", "BoltzTraP2, band interpolation and Boltzmann transport (24 atoms, 10 bands, 564 irreducible k-points): 6 s on 4 vCPUs (Intel Xeon).", "Together these used 2.1 vCPU-hours."]}}